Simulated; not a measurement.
{"formula": "MoO3", "space_group": "Pna2_1", "property": "point defect", "of": {"defect": "interstitial Mo"}, "method": {"name": "HSE06 supercell at one k-point, with the atoms held where r²SCAN left them after a search in PBEsol, and corrected for its size", "program": "VASP 6.6.1, with our DFT code for the band gap and the permittivities, and pydefect 0.10.1 for the correction", "known_error": "This sort of defect wasn't checked systematically, but donors' levels deeper than 0.1 eV were 0.3 eV from measured ones on average, and anion vacancies' 0.5 eV."}, "notes": ["Charges from +6 to +2 were calculated, in a supercell of 64 atoms whose images lie 10.6 Å apart. There, at one mean-value k-point, away from Γ, VASP relaxed 17 defect structures with PBEsol, and then, with r²SCAN, the best at each charge that the defect held. A relaxation stops, often at its first step in the second functional, once it is predicted to gain under 4 meV more in the first or 8 meV in the second, and that gain is counted. One that runs out of steps may have up to 50 meV left. The size correction (after Kumagai and Oba) uses a static permittivity of 10 to 125 by axis.", "Each charge's spin was chosen in PBEsol, at a k-point that splits degenerate levels, so a higher one may be the true one. Only its likeliest places were calculated, so a lower one may have been missed. Only the nearest neighbours are listed, so longer bonds may be left out.", "In such a compound of Mo, HSE06's gap may be too wide as well as too narrow, and the levels' depths err with it.", "The remaining notes are on the crystal's structure and ground state.", "The gap in r²SCAN is typically 20 to 30% too narrow, by our tests."], "caution": "Some of these results are doubtful; see the notes after them.", "values": {"host_band_gap_eV": 3.08, "stable_charges": null, "transition_levels": [{"charges": "+6/+5", "above_valence_band_eV": 2.27, "below_conduction_band_eV": 0.81}, {"charges": "+5/+4", "above_valence_band_eV": null, "below_conduction_band_eV": null}, {"charges": "+4/+3", "above_valence_band_eV": null, "below_conduction_band_eV": null}, {"charges": "+3/+2", "above_valence_band_eV": null, "below_conduction_band_eV": null}, {"charges": "+2/+1", "above_valence_band_eV": null, "below_conduction_band_eV": null}, {"charges": "+1/0", "above_valence_band_eV": null, "below_conduction_band_eV": null}]}, "structure": {"cell": {"a": 5.587, "b": 5.423, "c": 7.164}, "sites": [["Mo", "4a", 0.0834, 0.006, 0], ["O", "4a", 0.0083, 0.9309, 0.2479], ["O", "4a", 0.1987, 0.2867, 0.4594], ["O", "4a", 0.2512, 0.7711, 0.5362]], "relaxed_in": "r²SCAN", "starting_structure": "a calculated one from the Alexandria database"}, "ground_state": {"method": "r²SCAN", "program": "our DFT code", "energy_above_hull_meV_per_atom": 0, "magnetic_order": "none"}, "notes_on_the_results": {"notes": ["VASP then ran HSE06 on three of the defect's structures and on the perfect cell, with the atoms held. Those are the states that were stable in r²SCAN or might become so, and the hybrid hasn't tested any other charge. The valence-band top is the perfect cell's highest level, moved by r²SCAN's step from its k-point to the true top, and the gap of 3.1 eV is HSE06's by our DFT code.", "As the Fermi level rises through the gap, the defect's charge seems to go from +6 to +5, then +4, then +3, then +2, then +1, then 0. (+6/+5) lies 2.27 eV above the valence-band top and 0.81 eV below the conduction-band bottom. (+5/+4) isn't settled: at a charge of +4, a further electron may well be held like the one before it, but this method can't show by how much. (+4/+3) isn't settled: at a charge of +4, a further electron may well be held like the one before it, but this method can't show by how much. (+3/+2) isn't settled: at a charge of +3, a further electron may well be held like the one before it, but this method can't show by how much. (+2/+1) isn't settled: at a charge of +2, a further electron may well be held like the one before it, but this method can't show by how much. (+1/0) isn't settled: at a charge of +1, a further electron may well be held like the one before it, but this method can't show by how much. It isn't known whether the defect can turn negative.", "Counting from the valence-band top, the study from r²SCAN's energies, in the same gap, has (+6/+5) at 1.96 eV; (+5/+4) not settled; (+4/+3) not settled; (+3/+2) not settled; (+2/+1) not settled; (+1/0) not settled. That study's energy at a charge of +5 isn't plain r²SCAN's, whose self-interaction tends to spread a carrier. The trapped electron's energy is taken from its orbital, as calculated in the same structure without that carrier. Not all of that study's levels are settled.", "At a charge of +5, with one unpaired electron and 64% of the atoms' spin on one Mo, it has 5 O at 1.76 to 2.11 Å, and one O atom has moved 1.0 Å towards it. At a charge of +6, it has 5 O at 1.75 to 2.09 Å, and one O atom has moved 1.0 Å towards it.", "At a charge of +6, HSE06 leaves a force of 1.7 eV/Å, net of any in the perfect cell, on an atom, so that state might gain up to some tenths of an eV by relaxing. With self-interaction taken out, the study in r²SCAN traps an electron 1.12 eV from the conduction-band bottom, at a charge of +5. Methods can differ by half an eV or more on such a carrier, even on one structure.", "Where Mo has a partly filled d or f shell, its levels are less sure, since its structures and spins are r²SCAN's, and a hybrid too can misplace such a shell. At a charge of +6 the correction for the cell's size is 2.7 eV. It takes the charge as a point, and hasn't been tested here at so high a charge, so what rests on that state is less sure than usual."]}, "run_times": {"this_property": ["Our DFT code, r²SCAN single point (16 atoms, 48 k-points): 8 s on 4 vCPUs (AMD EPYC).", "Our DFT code, HSE06 single point with band energies (16 atoms, 54 k-points, bands at 3 k-points): 83 s on 16 vCPUs (AMD EPYC).", "Our DFT code, r²SCAN single point with band energies (16 atoms, 96 k-points, bands at 4 k-points): 16 s on 4 vCPUs (AMD EPYC).", "Our DFT code, r²SCAN DFPT Γ-point phonons, permittivity and Born charges with their ground state (16 atoms, 72 k-points, further k-points of its own for the field's response): 51 s on 16 vCPUs (AMD EPYC).", "Our DFT code, r²SCAN DFPT Γ-point phonons with their ground state (16 atoms, 280 k-points): 91 s on 16 vCPUs (AMD EPYC).", "pydefect, finite-size charge corrections, 33 runs: 2 to 8 s each on 4 vCPUs (AMD EPYC), summing to 1.8 min.", "Its runs, timed or not, include those on the perfect crystal, and the semilocal search for the defect's structures."]}}